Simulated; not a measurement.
{"material": "Hf0.5Zr0.5O2 with Te on 3.12% of the cation sites, stress-free", "series": ["Hf0.5Zr0.5O2 with 1 X on cation sites, in a cell of 32 formula units, stress-free: the element X changes", "Fluorite oxides with 1 Te on cation sites, in a cell of 32 formula units, stress-free: the host changes", "Hf0.5Zr0.5O2 with n Te on cation sites, in a cell of 32 formula units, stress-free: the number n changes"], "method": "Plane-wave PAW DFT in our DFT code, with static nuclei, in a neutral periodic cell of 32 formula units, Zr16Hf15TeO64. Structures were searched with the learned potential PET-MAD, which also proposed the steps, and relaxed on r²SCAN+rVV10's forces at the k-point (¼, ¼, ¼). Values in r²SCAN, PBEsol and LDA are each relaxed again in that functional, on its own lattice, and HSE06's are single points on the r²SCAN+rVV10 structures. Energies, gaps and charges are taken on four k-points that include Γ, after a search for lower electronic states, which also tries spin in the main method, and in the others if the gap is narrow. A gap is between the last filled and the first empty level there, a defect's included. The smooth cutoff is centred at 570 eV, or 510 eV in HSE06. The cell's edges are free and its angles held. The polar phase's long axis is a, its polar and spacer layers alternate along b, and its polar axis is c. Space groups are those of the pure oxides. The starting state was tested for a plateau by relaxing its atoms further, towards 0.001 eV/Å, and then its cell if they moved, and any fall of over 0.5 meV per formula unit was kept. The reversed states and any minimum on a route weren't tested so. The cations are in one fixed quasi-random arrangement. Coordinations are Hoppe's effective ones, with their weighted bond lengths. The dopants' and vacancies' sites aren't searched again in the reversed state, so it can differ in energy. Uniform reversal is a climbing elastic band on which the rows of anions along c are held in step, as is the ions' net shift along a and b. The atoms are otherwise free. A barrier is its top over the starting state. That top wasn't tested for a second unstable direction, so a lower way may lie beside it. The polarisation is half the charge that a reversal moves along c, by Berry phases. Those phases, and the images' and the reversed state's energies, are at (¼, ¼, ¼). The steepest slope is the field along c at which the band's own path would run downhill throughout. Nothing is relaxed in a field, so it only estimates the intrinsic coercive field. Real films switch by nuclei and moving walls, at lower fields. The free path holds no atoms, and its barrier depends on the cell's size. It was searched with PET-MAD, on which its way between the saddles rests. The other methods have only the saddle that is highest in the main one.", "known_errors": ["The checks against measurements give mean differences, for r²SCAN+rVV10 unless another method is named. Our marks were set beforehand. A value's is in brackets, and changes between compositions or stresses have to be within 50% of their size, with 80% going the right way.", "The polarisation by the tetragonal route, against spontaneous ones inferred from Y-doped HfO2 films: 12% off on 3 values (mark 20%). This met our marks.", "That polarisation, against √3 times the remanent one of (111) HfO2 films with Ce, Y or Zr: 2.1 times as large on 5 values (mark 20%); the changes are 46% off; 2 of 2 go the right way. This missed our marks. A remanent value counts only the part of a film that is polar and switches.", "The steepest slope of a uniform reversal's energy against its polarisation, on the route where it's least, against the coercive fields along c of (111) HfO2 films with Ce, Y or Zr: 7.7 times as large on 5 values (mark 50%). This missed our marks. Films switch by nuclei and moving walls.", "Barriers have no measured values. Other dopants weren't checked, nor the effects of vacancies or strain.", "VASP's r²SCAN+rVV10 differs by 4% on 22 barriers (of 74 meV per formula unit on average).", "In undoped crystals, on 24 barriers (of 106 meV per formula unit on average), the differences from the RPA are 5% for r²SCAN+rVV10, 7% for r²SCAN, 5% for PBEsol, 9% for LDA and 12% for HSE06.", "The free path is searched twice, the second time harder, and the lower sound one is kept. ", "Our DFT code warns that the Berry phases' mesh is coarse, but 2×2×4 k-points changed 15 polarisations by 0.3% at most.", "Another quasi-random arrangement of the dopants changed 48 uniform barriers by 11% on average, and 37 meV per formula unit at most."], "doubts": ["Some of these results are doubtful; see the notes after them."], "starting_state": {"r²SCAN+rVV10": {"a_b_c_A": [5.263, 5.048, 5.069], "volume_per_cation_site_A3": 33.67, "by_element": {"Te": {"coordination": 4.7, "bond_A": 2.067, "bader_charge_e": 2.49}, "Hf": {"coordination": 6.8, "bond_A": 2.134, "bader_charge_e": 2.73}, "Zr": {"coordination": 6.8, "bond_A": 2.147, "bader_charge_e": 2.69}, "O": {"coordination": 3.4, "bond_A": 2.138, "bader_charge_e": -1.35}}, "mean_anion_shifts_from_fluorite_A": {"tetragonal_along_a": 0.356, "polar_along_c": 0.284, "antipolar_along_c": 0.29}}, "gap_eV": {"r²SCAN+rVV10": 3.65, "HSE06": 4.55}}, "uniform_reversal": {"by the tetragonal structure": {"motion": "The threefold oxygens go back through their fluorite sites, and the same layers end polar.", "barrier_meV_per_formula_unit": {"r²SCAN+rVV10": 70.0, "r²SCAN": 66.9, "PBEsol": 65.6, "LDA": 61.2, "HSE06": 65.4}, "polarisation_uC_per_cm2": {"r²SCAN+rVV10": 51.9, "r²SCAN": 49.9, "PBEsol": 52.5, "LDA": 54.7}, "steepest_slope_as_a_field_there_and_back_MV_per_cm": {"r²SCAN+rVV10": [18.1, 17.6], "r²SCAN": [17.8, 16.8], "PBEsol": [16.7, 16.3], "LDA": [17.0, 17.0]}, "reversed_state's_energy_meV_per_formula_unit": {"r²SCAN+rVV10": 0.5, "r²SCAN": 0.6, "PBEsol": 0.5, "LDA": 0.5}, "r²SCAN+rVV10": {"tetragonal_minimum": "yes", "anions'_mean_travel_against_the_cations_A": 0.567, "effective_charge_of_an_anion_over_that_travel_e": -1.92, "images": {"charge_switched_uC_per_cm2": [0.0, 6.8, 13.9, 23.6, 34.1, 42.9, 55.8, 66.5, 72.5, 83.5, 90.9, 97.1, 103.7], "energy_meV_per_formula_unit": [0.0, 9.5, 34.7, 61.9, 70.0, 66.3, 61.6, 64.8, 66.7, 54.6, 30.2, 9.2, 0.5], "largest_force_left_eV_per_A": 0.08}}, "top": {"r²SCAN+rVV10": {"a_b_c_A": [5.232, 5.084, 5.088], "volume_per_cation_site_A3": 33.83, "by_element": {"Te": {"coordination": 4.5, "bond_A": 2.063, "bader_charge_e": 2.51}, "Hf": {"coordination": 6.3, "bond_A": 2.122, "bader_charge_e": 2.73}, "Zr": {"coordination": 6.4, "bond_A": 2.139, "bader_charge_e": 2.69}, "O": {"coordination": 3.1, "bond_A": 2.129, "bader_charge_e": -1.35}}, "mean_anion_shifts_from_fluorite_A": {"tetragonal_along_a": 0.3, "polar_along_c": 0.095, "antipolar_along_c": 0.076}}, "gap_eV": {"r²SCAN+rVV10": 3.9, "HSE06": 4.81}}}, "with the layers changing roles": {"motion": "The spacer layers turn polar as the polar ones turn into spacers. Halfway is the Pbcn structure, or the tetragonal one where the antipolar shift vanishes.", "barrier_meV_per_formula_unit": {"r²SCAN+rVV10": 99.2, "r²SCAN": 68.6, "PBEsol": 96.1, "LDA": 144.8, "HSE06": 53.2}, "HSE06_along_the_band": {"about": "The r²SCAN+rVV10 top is image 8, where the start is 0. HSE06 was run on each inner image whose r²SCAN+rVV10 energy over the start is positive and exceeds 80% of HSE06's at that top, and its highest counts as its top. Its own path wasn't relaxed.", "energy_by_image_meV_per_formula_unit": {"2": 34.4, "3": 51.0, "4": 42.4, "5": 34.9, "6": 27.0, "7": 36.4, "8": 46.1, "9": 53.2, "10": 35.5}}, "another_way": "In r²SCAN+rVV10 this band keeps an antipolar shift halfway, as the Pbcn structure does. A second band to the same state, begun by the tetragonal structure, has a barrier of 69.8 meV per formula unit. So this route's other values aren't for the lowest way to that state.", "polarisation_uC_per_cm2": {"r²SCAN+rVV10": 51.9, "r²SCAN": 49.9, "PBEsol": 52.5, "LDA": 54.7}, "steepest_slope_as_a_field_there_and_back_MV_per_cm": {"r²SCAN+rVV10": [16.2, 16.4], "r²SCAN": [13.0, 13.1], "PBEsol": [15.9, 16.0], "LDA": [20.5, 20.8]}, "reversed_state's_energy_meV_per_formula_unit": {"r²SCAN+rVV10": 0.2, "r²SCAN": 0.3, "PBEsol": 0.1, "LDA": 0.1}, "antipolar_shift_near_halfway_A": {"r²SCAN+rVV10": 0.38, "r²SCAN": 0.39, "PBEsol": 0.38, "LDA": 0.36}, "r²SCAN+rVV10": {"anions'_mean_travel_against_the_cations_A": 0.567, "effective_charge_of_an_anion_over_that_travel_e": -1.92, "images": {"charge_switched_uC_per_cm2": [0.0, 10.0, 21.8, 34.5, 46.4, 49.6, 51.9, 54.4, 57.9, 69.4, 81.6, 93.6, 103.8], "energy_meV_per_formula_unit": [0.0, 15.6, 54.4, 87.7, 97.5, 96.3, 94.6, 97.4, 99.3, 89.2, 55.6, 16.1, 0.2], "largest_force_left_eV_per_A": 0.07}}, "top": {"r²SCAN+rVV10": {"a_b_c_A": [5.593, 5.011, 5.165], "volume_per_cation_site_A3": 36.18, "by_element": {"Te": {"coordination": 5.3, "bond_A": 2.112, "bader_charge_e": 2.49}, "Hf": {"coordination": 5.8, "bond_A": 2.083, "bader_charge_e": 2.74}, "Zr": {"coordination": 5.8, "bond_A": 2.099, "bader_charge_e": 2.7}, "O": {"coordination": 2.9, "bond_A": 2.092, "bader_charge_e": -1.36}}, "mean_anion_shifts_from_fluorite_A": {"tetragonal_along_a": 0.516, "polar_along_c": -0.046, "antipolar_along_c": 0.339}}, "gap_eV": {"r²SCAN+rVV10": 3.69, "HSE06": 4.54}}}, "across the cation planes": {"motion": "The threefold oxygens go on through a plane of cations, by the Pbcm structure. That moves charge the opposite way to the other two routes.", "barrier_meV_per_formula_unit": {"r²SCAN+rVV10": 153.8, "r²SCAN": 165.3, "PBEsol": 155.8, "LDA": 153.4, "HSE06": 184.0}, "polarisation_uC_per_cm2": {"r²SCAN+rVV10": 68.8, "r²SCAN": 70.1, "LDA": 68.3}, "steepest_slope_as_a_field_there_and_back_MV_per_cm": {"r²SCAN+rVV10": [16.2, 16.6], "r²SCAN": [17.1, 17.7], "PBEsol": [16.8, 16.3], "LDA": [17.0, 16.5]}, "reversed_state's_energy_meV_per_formula_unit": {"r²SCAN+rVV10": 0.5, "r²SCAN": 0.5, "PBEsol": 0.4, "LDA": 0.3}, "r²SCAN+rVV10": {"anions'_mean_travel_against_the_cations_A": 0.7, "effective_charge_of_an_anion_over_that_travel_e": -2.06, "images": {"charge_switched_uC_per_cm2": [0.0, 7.9, 19.0, 33.5, 50.2, 68.3, 86.7, 104.0, 118.8, 129.6, 137.6], "energy_meV_per_formula_unit": [0.0, 9.6, 41.4, 90.6, 135.7, 153.6, 136.7, 91.9, 40.5, 10.1, 0.5], "largest_force_left_eV_per_A": 0.08}}, "top": {"r²SCAN+rVV10": {"a_b_c_A": [5.292, 4.994, 4.985], "volume_per_cation_site_A3": 32.94, "by_element": {"Te": {"coordination": 5.1, "bond_A": 2.095, "bader_charge_e": 2.48}, "Hf": {"coordination": 6.2, "bond_A": 2.114, "bader_charge_e": 2.72}, "Zr": {"coordination": 6.1, "bond_A": 2.127, "bader_charge_e": 2.67}, "O": {"coordination": 3.0, "bond_A": 2.108, "bader_charge_e": -1.34}}, "mean_anion_shifts_from_fluorite_A": {"tetragonal_along_a": 0.371, "polar_along_c": 0.628, "antipolar_along_c": 0.638}}, "gap_eV": {"r²SCAN+rVV10": 3.76, "HSE06": 4.63}}}}, "easiest_uniform_route": {"r²SCAN+rVV10": "with the layers changing roles or by the tetragonal structure (within 2 meV)", "note": "r²SCAN+rVV10 counts the second band with the layers changing roles. The other methods have only the first bands."}, "lowest_free_path_found": {"search": "PET-MAD relaxed 14 paths, towards 3 reversed states. The one that was kept, by its r²SCAN+rVV10 top, began as the route across the cation planes, taken by single rows of oxygen. It has 5 high summits in PET-MAD, of which r²SCAN+rVV10 refined 2. No path began from the second, lower band with the layers changing roles, which might have led to a lower one.", "barrier_meV_per_formula_unit": {"r²SCAN+rVV10": 58.1, "r²SCAN": 62.4, "PBEsol": 56.7, "LDA": 56.3}, "PET-MAD": {"deepest_well_on_the_way_under_both_polar_states_meV_per_formula_unit": 10}, "r²SCAN+rVV10": {"barrier_eV_per_cell": 1.86, "barrier_over_the_lowest_uniform_one": 0.83, "rows_of_oxygen_at_the_top": {"under a fifth of the way": 0, "on their way": 4, "over four fifths of the way": 4}}, "top": {"r²SCAN+rVV10": {"a_b_c_A": [5.256, 5.02, 5.064], "volume_per_cation_site_A3": 33.41, "by_element": {"Te": {"coordination": 4.6, "bond_A": 2.068, "bader_charge_e": 2.49}, "Hf": {"coordination": 6.7, "bond_A": 2.131, "bader_charge_e": 2.73}, "Zr": {"coordination": 6.7, "bond_A": 2.146, "bader_charge_e": 2.69}, "O": {"coordination": 3.3, "bond_A": 2.134, "bader_charge_e": -1.35}}, "mean_anion_shifts_from_fluorite_A": {"tetragonal_along_a": 0.322, "polar_along_c": 0.807, "antipolar_along_c": 0.799}}, "gap_eV": {"r²SCAN+rVV10": 3.57, "HSE06": 4.47}}}, "changes": {"from": "Hf0.5Zr0.5O2, stress-free", "the barrier to uniform reversal by the tetragonal structure, in meV per formula unit": {"r²SCAN+rVV10": 7.8, "r²SCAN": 5.8, "PBEsol": 6.4, "LDA": 4.3, "HSE06": 6.0, "methods_agree_on_the_sign": "yes"}, "the barrier to uniform reversal with the layers changing roles, in meV per formula unit": {"r²SCAN+rVV10": 0.9, "r²SCAN": -1.5, "PBEsol": -1.2, "LDA": 0.1, "HSE06": -1.1, "methods_agree_on_the_sign": "too close to tell"}, "the barrier to uniform reversal across the cation planes, in meV per formula unit": {"r²SCAN+rVV10": 5.6, "r²SCAN": 3.5, "PBEsol": 3.4, "LDA": 5.1, "HSE06": 2.5, "methods_agree_on_the_sign": "yes"}, "the barrier on the lowest free path found, in meV per formula unit": {"r²SCAN+rVV10": 1.3, "r²SCAN": 1.0, "PBEsol": 0.4, "LDA": 0.4, "HSE06": 0.7, "methods_agree_on_the_sign": "too close to tell"}, "the polarisation that reverses by the tetragonal structure, in μC/cm²": {"r²SCAN+rVV10": -1.9, "r²SCAN": -2.1, "PBEsol": -2.0, "LDA": -2.0, "methods_agree_on_the_sign": "yes"}, "the polarisation that reverses across the cation planes, in μC/cm²": {"r²SCAN+rVV10": 1.5, "r²SCAN": 1.6, "PBEsol": 1.5, "LDA": 1.6, "methods_agree_on_the_sign": "yes"}}, "r²SCAN+rVV10_structure_at_the_top_by_the_tetragonal_structure": {"cell_A": [[10.464, 0.0, 0.0], [0.0, 10.168, 0.0], [0.0, 0.0, 10.176]], "fractional_positions": {"Te": "0.9826 0.9866 0.0300", "Hf": "0.0035 0.0009 0.5099; 0.9912 0.2395 0.7638; 0.0082 0.4942 0.5202; 0.0024 0.7392 0.2753; 0.2577 0.2474 0.5160; 0.2560 0.7494 0.5164; 0.4897 0.2515 0.2574; 0.4978 0.2495 0.7602; 0.5065 0.5045 0.0087; 0.5052 0.5080 0.5084; 0.4883 0.7491 0.2588; 0.7424 0.0058 0.7565; 0.7578 0.2522 0.0102; 0.7511 0.2543 0.5105; 0.7561 0.7432 0.0055", "Zr": "0.9986 0.2534 0.2678; 0.0036 0.5034 0.0153; 0.0018 0.7453 0.7583; 0.2433 0.0054 0.2623; 0.2434 0.0069 0.7625; 0.2572 0.2409 0.0066; 0.2464 0.4992 0.2638; 0.2472 0.4985 0.7685; 0.2552 0.7464 0.0092; 0.5104 0.0044 0.0099; 0.5030 0.0044 0.5107; 0.4960 0.7510 0.7615; 0.7387 0.0131 0.2655; 0.7423 0.5092 0.2604; 0.7445 0.5035 0.7573; 0.7557 0.7520 0.5100", "O": "0.1499 0.1408 0.1436; 0.0975 0.1204 0.3826; 0.1455 0.1217 0.6248; 0.1226 0.1464 0.8722; 0.0848 0.3982 0.1663; 0.1556 0.3759 0.4062; 0.0921 0.3789 0.6606; 0.1652 0.3976 0.9210; 0.1490 0.6363 0.1454; 0.1025 0.6209 0.3951; 0.1509 0.6256 0.6407; 0.1026 0.6309 0.8909; 0.0834 0.8858 0.1576; 0.1552 0.8737 0.3972; 0.0934 0.8775 0.6432; 0.1620 0.8785 0.8932; 0.3975 0.1139 0.1417; 0.3496 0.1207 0.3913; 0.3974 0.1221 0.6408; 0.3625 0.1130 0.8902; 0.3371 0.3586 0.1558; 0.4075 0.3687 0.4027; 0.3410 0.3626 0.6554; 0.4115 0.3644 0.9018; 0.3981 0.6130 0.1411; 0.3514 0.6210 0.3920; 0.4000 0.6193 0.6405; 0.3564 0.6171 0.8912; 0.3343 0.8587 0.1575; 0.4074 0.8660 0.4036; 0.3435 0.8662 0.6530; 0.4135 0.8603 0.9093; 0.6445 0.1406 0.1393; 0.5983 0.1394 0.3893; 0.6467 0.1366 0.6391; 0.6059 0.1352 0.8884; 0.5864 0.3914 0.1542; 0.6584 0.3943 0.4042; 0.5898 0.3879 0.6498; 0.6602 0.3884 0.9026; 0.6456 0.6381 0.1387; 0.6004 0.6397 0.3891; 0.6484 0.6343 0.6380; 0.6053 0.6344 0.8902; 0.5877 0.8912 0.1614; 0.6594 0.8955 0.4102; 0.5913 0.8913 0.6557; 0.6631 0.8882 0.9032; 0.8905 0.1317 0.1469; 0.8480 0.1220 0.3963; 0.8965 0.1112 0.6417; 0.8481 0.1201 0.8861; 0.8392 0.3783 0.1486; 0.9057 0.3663 0.4083; 0.8410 0.3614 0.6553; 0.9151 0.3571 0.9080; 0.8970 0.6378 0.1368; 0.8541 0.6233 0.3866; 0.8997 0.6153 0.6378; 0.8516 0.6105 0.8896; 0.8381 0.8929 0.1307; 0.9048 0.8679 0.3954; 0.8416 0.8620 0.6563; 0.9115 0.8487 0.9073"}}, "notes_on_the_results": {"doubts": ["In LDA the band with the layers changing roles turns sharply at its highest image, which thus wasn't climbing when the band ended. So that barrier is only that image's height, and may be no saddle's."]}, "run_times": ["tighter r²SCAN+rVV10 relaxations of the phases in our DFT code, 5 runs (96 atoms): 46 to 294 s each on 8 vCPUs (AMD EPYC, Intel Xeon).", "one route's r²SCAN+rVV10 relaxations and elastic bands in our DFT code, with starts and steps from PET-MAD, 4 runs (96 atoms): 613 to 1,692 s each on 8 vCPUs (AMD EPYC, Intel Xeon).", "a search for paths with PET-MAD, and its r²SCAN+rVV10 saddles in our DFT code, 2 runs (96 atoms): 778 to 1,137 s each on 16 vCPUs (AMD EPYC).", "r²SCAN+rVV10 single points in our DFT code, with a search for lower electronic states and Bader charges (96 atoms): 1,052 s on 16 vCPUs (AMD EPYC).", "the phases, bands and saddle relaxed again in r²SCAN, in our DFT code, with steps from PET-MAD (96 atoms): 1,391 s on 8 vCPUs (AMD EPYC).", "tighter r²SCAN relaxations of the phases in our DFT code (96 atoms): 293 s on 8 vCPUs (Intel Xeon).", "r²SCAN single points in our DFT code, with a search for lower electronic states (96 atoms): 384 s on 16 vCPUs (AMD EPYC).", "the phases, bands and saddle relaxed again in PBEsol, in our DFT code, with steps from PET-MAD (96 atoms): 1,489 s on 8 vCPUs (AMD EPYC).", "tighter PBEsol relaxations of the phases in our DFT code (96 atoms): 213 s on 8 vCPUs (AMD EPYC).", "PBEsol single points in our DFT code, with a search for lower electronic states (96 atoms): 83 s on 16 vCPUs (AMD EPYC).", "the phases, bands and saddle relaxed again in LDA, in our DFT code, with steps from PET-MAD (96 atoms): 2,041 s on 8 vCPUs (AMD EPYC).", "tighter LDA relaxations of the phases in our DFT code (96 atoms): 266 s on 8 vCPUs (Intel Xeon).", "LDA single points in our DFT code, with a search for lower electronic states (96 atoms): 116 s on 16 vCPUs (Intel Xeon).", "HSE06 single points in our DFT code, with a search for lower electronic states (96 atoms): 73 s on one H200.", "r²SCAN+rVV10 single points in our DFT code, with a search for lower electronic states and Berry phases (96 atoms): 897 s on 16 vCPUs (AMD EPYC).", "r²SCAN single points in our DFT code, with a search for lower electronic states and Berry phases (96 atoms): 976 s on 16 vCPUs (AMD EPYC).", "PBEsol single points in our DFT code, with a search for lower electronic states and Berry phases (96 atoms): 232 s on 16 vCPUs (AMD EPYC).", "LDA single points in our DFT code, with a search for lower electronic states and Berry phases (96 atoms): 318 s on 16 vCPUs (AMD EPYC).", "r²SCAN+rVV10 single points in our DFT code, with a search for lower electronic states (96 atoms): 114 s on 16 vCPUs (AMD EPYC).", "HSE06 single points in our DFT code, with a search for lower electronic states (96 atoms): 92 s on one H100."]}